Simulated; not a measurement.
{"formula": "CuAlTeO6", "space_group": "P4_2nm", "property": "a calculation that gave no result", "of": {"calculation": "magnetocrystalline anisotropy", "settings": {"functional": "r2SCAN", "self-consistent": false}}, "method": {"name": "magnetocrystalline anisotropy, for the crystal as relaxed in r²SCAN", "program": "dft"}, "notes": ["The remaining notes are on the crystal's structure and ground state.", "r²SCAN can choose the wrong magnetic order, or give one to a crystal that really has none."], "caution": "The crystal's structure or ground state is in some doubt; see the notes after the results.", "structure": {"cell": {"a": 4.494, "c": 8.86}, "sites": [["Cu", "2a", 0, 0, 0], ["Al", "2a", 0, 0, 0.33], ["Te", "2a", 0, 0, 0.6658], ["O", "4c", 0.1901, 0.1901, 0.4972], ["O", "4c", 0.1957, 0.1957, 0.1713], ["O", "4c", 0.1988, 0.1988, 0.8285]], "relaxed_in": "r²SCAN", "starting_structure": "a calculated one from the Alexandria database"}, "ground_state": {"method": "r²SCAN", "program": "dft", "energy_above_hull_meV_per_atom": 21, "magnetic_order": "antiferromagnetic"}, "notes_on_the_results": {"notes": ["The anisotropy is not settled, since the spins' response to spin–orbit coupling comes out unstable. An unstable response may be the method's fault, or the calculated collinear order may be no minimum.", "The remaining notes are on the crystal's structure and ground state.", "Without a U, the gap in r²SCAN of a compound with moments on an open d shell can be several times too narrow."]}, "run_times": {"this_calculation": ["r²SCAN single point with force-theorem magnetic anisotropy, stopped by an error, 3 runs (36 atoms, 54 k-points, spin-polarised): 1.8 to 2.8 min each on 16 vCPUs (AMD EPYC), summing to 7.2 min."]}}